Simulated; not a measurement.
{"formula": "Dy4GaSbS9", "space_group": "Aea2", "property": "band gap", "method": {"name": "HSE06, without phonons or spin–orbit coupling, but for the values that name the coupling", "program": "our DFT code", "known_error": "In our tests on six semiconductors with 4f electrons in the core, HSE06's gap was narrower than the measured one, mostly an edge of absorption, by 0.35 eV on average and by up to 0.6."}, "notes": ["HSE06's band edges were sought on its k-mesh, at points where the ground state's bands lie at or near their edges, and where its own levels pointed to a narrower gap. So a place that symmetry doesn't fix is usually taken from those bands, and is only rough.", "Real 4f levels can lie within the gap, and absorb light below it.", "Coordinates of k are in the reciprocal axes of the conventional cell.", "The remaining notes are on the crystal's structure and ground state.", "Dy is calculated as trivalent, with its 4f electrons held in the core, so their moment and levels are left out. Its PAW file is pslibrary's, regenerated with an added f projector that was set by agreement with VASP.", "The ground state's values with spin–orbit coupling are our DFT code's without it, plus the changes that VASP finds in r²SCAN, since our DFT code can't add it with our PAW files that hold 4f electrons in the core."], "values": {"band_gap_eV": 3.14, "gap_type": "indirect", "valence_top_at": "near k = (0.35, 0.03, 0)", "conduction_bottom_at": "zone-boundary point k = (0, 0, 1)", "least_direct_gap_eV": 3.18, "least_direct_gap_at": "near k = (0.28, 0.04, 0.06)", "band_gap_with_spin_orbit_eV": 3.08, "least_direct_gap_with_spin_orbit_eV": 3.11}, "measured": ["Measured: band gap 2.58 eV (orthorhombic)."], "structure": {"cell": {"a": 13.488, "b": 13.842, "c": 14.099}, "sites": [["Dy", "8b", 0.0995, 0.1716, 0], ["Dy", "8b", 0.1039, 0.1093, 0.4534], ["Dy", "8b", 0.1865, 0.1659, 0.719], ["Dy", "8b", 0.1883, 0.3902, 0.4919], ["Ga", "8b", 0.0903, 0.3947, 0.2272], ["Sb", "8b", 0.1141, 0.4204, 0.7634], ["S", "4a", 0, 0, 0.0081], ["S", "4a", 0, 0, 0.6341], ["S", "8b", 0.014, 0.1928, 0.8197], ["S", "8b", 0.0695, 0.254, 0.575], ["S", "8b", 0.0819, 0.0945, 0.257], ["S", "8b", 0.0996, 0.4093, 0.9366], ["S", "8b", 0.1886, 0.3005, 0.1322], ["S", "8b", 0.1968, 0.4866, 0.316], ["S", "8b", 0.2442, 0.2321, 0.3873], ["S", "8b", 0.2464, 0.0578, 0.0713]], "relaxed_in": "r²SCAN", "starting_structure": "a measured one from the Crystallography Open Database"}, "ground_state": {"method": "r²SCAN", "program": "our DFT code", "energy_above_hull_meV_per_atom": 0, "band_gap_eV": 2.61, "band_gap_with_spin_orbit_eV": 2.55, "magnetic_order_without_4f_moments": "none"}, "notes_on_the_results": {"notes": ["The gap with spin–orbit coupling is HSE06's, less the 0.06 eV that the coupling takes from the gap in VASP's r²SCAN on this structure. That is only an estimate. The least direct gap with it is estimated in the same way. The coupling can't be added in our DFT code, since our PAW files with 4f electrons in the core are only scalar-relativistic."]}, "run_times": {"this_property": ["Our DFT code, HSE06 single point with band energies (60 atoms, 4 k-points, bands at 6 k-points): 13 min on 32 vCPUs (AMD EPYC)."]}}